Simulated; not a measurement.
{"material": "amorphous Hf₀.₇Ge₀.₃O₂ on GaN", "family": "amorphous insulators on GaN and silicon carbide", "design": {"channel": "GaN", "host": "Hf", "guest": "Ge", "share": 0.3, "nitrogen": 0}, "what": "one cell of amorphous Hf₀.₇Ge₀.₃O₂", "formula": "Hf24Ge10O68", "method": "Quenched from the melt with the learned potential PET-MAD, which also gave the vibrations, and relaxed with its cell in r²SCAN (our DFT code). The gap with vibrations is from one snapshot, so its difference from the gap at rest is noisy. A gap is at Γ. It passes over one filled level for every 20 anions, and up to as many empty ones that are spread over fewer than ten atoms. The optical permittivity is from r²SCAN in VASP.", "check_against_measurements": {"summary": "Barriers for holes were compared with 18 photoemission values from three groups, mostly of simple oxides on GaN. A change of insulator within one group's values was 0.63 eV off, against 1.03 eV for predicting no change, but among the metal oxides alone it was hardly better than predicting no change. Barriers for electrons failed the same check (1.6 eV off, no better than no change), and oxynitrides, the interface's own dipole and the other properties are unchecked.", "properties": {"barrier for holes": {"bar": "missed, with an error in a change of 0.63 eV, where 0.5 was allowed and predicting no change gives 1.03", "least_change_taken_as_resolved": "0.65 eV"}}, "failed": {"barrier for electrons": "an error in a change of 1.63 eV, against a bar of 0.50 and 1.60 for predicting no change"}}, "known_limit": "Against 12 measured cases on GaN and SiC, ten of this method's conduction edges were within about 0.8 eV, as often high as low. MgO's was about 3 eV too low, and that of an oxide of Al and Ti 1.5 eV too high. So a change in the barrier for electrons between insulators was no better than predicting none.", "caveats": ["By our own rule, a cell is partly crystallised if its cations' strongest Bragg peak is over half a perfect crystal's. Glassy ones have 0.15 to 0.4 of it, and some lie between.", "The hybrid's gaps of these glasses can miss those of real films by about 2 eV either way. Silica's is 9.9 eV against a measured 8.9 (Afanas'ev and Stesmans, 2000), and MgO's barriers on GaN are 2.3 eV for holes and 0.1 for electrons, against a measured 1.2 and 2.8 (Supardan and colleagues, 2019)."], "quench_ps": 13.8, "partly_crystallised": false, "density_g_cm3": 7.295, "optical_permittivity_zz": 3.679, "gap_ev": {"r2scan": 4.289, "hse06": 5.387, "dielectric_dependent_pbe0": 6.354, "dielectric_dependent_pbe0_with_vibrations": 6.12}, "cations": {"Ge": {"anions_around": 4.1, "median_bond_angstrom": 1.749}, "Hf": {"anions_around": 6.167, "median_bond_angstrom": 2.101}}, "largest_force_left_ev_angstrom": 0.047, "structure_from_learned_potential": {"lattice_angstrom": [[11.165, 0.0, 0.0], [0.0, 11.165, 0.0], [0.0, 0.0, 11.165]], "sites_fractional": [["Ge", 0.1273, 0.2183, 0.3711], ["Ge", 0.1708, 0.0205, 0.0588], ["O", 0.3122, 0.6992, 0.5474], ["O", 0.1549, 0.8767, 0.5209], ["Hf", 0.7913, 0.8342, 0.8917], ["O", 0.9566, 0.4349, 0.1738], ["O", 0.697, 0.275, 0.9336], ["Hf", 0.6692, 0.2376, 0.1223], ["O", 0.6422, 0.8786, 0.8034], ["O", 0.6339, 0.7185, 0.9467], ["Ge", 0.9148, 0.5355, 0.0669], ["O", 0.3803, 0.9044, 0.4051], ["O", 0.5794, 0.3143, 0.4996], ["Hf", 0.5135, 0.3268, 0.8609], ["Hf", 0.0319, 0.2818, 0.1321], ["Hf", 0.6702, 0.8879, 0.6227], ["O", 0.1756, 0.6247, 0.8922], ["O", 0.149, 0.8676, 0.0683], ["O", 0.4969, 0.22, 0.0035], ["O", 0.2108, 0.0168, 0.9022], ["Ge", 0.0665, 0.942, 0.3912], ["O", 0.5179, 0.4846, 0.9785], ["O", 0.7868, 0.2487, 0.5371], ["O", 0.509, 0.7815, 0.6471], ["O", 0.7552, 0.1296, 0.2632], ["O", 0.1595, 0.2596, 0.5133], ["O", 0.1737, 0.0556, 0.346], ["O", 0.9762, 0.6694, 0.1036], ["Ge", 0.7928, 0.155, 0.8569], ["O", 0.0601, 0.7999, 0.8029], ["Hf", 0.7343, 0.4269, 0.5722], ["Hf", 0.8072, 0.4157, 0.8464], ["O", 0.938, 0.963, 0.2689], ["Hf", 0.4858, 0.7906, 0.8397], ["Hf", 0.9105, 0.7823, 0.2205], ["O", 0.3668, 0.7334, 0.9802], ["O", 0.0571, 0.7879, 0.3415], ["O", 0.0466, 0.0331, 0.7208], ["O", 0.0371, 0.682, 0.6049], ["Hf", 0.3219, 0.2612, 0.5941], ["Hf", 0.8384, 0.1236, 0.4206], ["O", 0.468, 0.2299, 0.7131], ["O", 0.5419, 0.6473, 0.1646], ["O", 0.147, 0.5328, 0.3715], ["Hf", 0.3625, 0.8907, 0.5889], ["O", 0.8384, 0.8915, 0.7127], ["O", 0.5004, 0.1643, 0.2364], ["O", 0.6259, 0.3687, 0.2287], ["O", 0.8552, 0.2268, 0.0865], ["O", 0.3292, 0.3921, 0.874], ["Hf", 0.1539, 0.6844, 0.4666], ["O", 0.9767, 0.2132, 0.3294], ["Hf", 0.3356, 0.5574, 0.9603], ["Hf", 0.3684, 0.052, 0.3067], ["O", 0.3844, 0.1866, 0.4353], ["O", 0.6659, 0.0572, 0.069], ["Hf", 0.2086, 0.804, 0.907], ["O", 0.2894, 0.0568, 0.6394], ["O", 0.6931, 0.1149, 0.746], ["Hf", 0.8517, 0.0426, 0.1208], ["O", 0.5556, 0.7082, 0.4057], ["O", 0.313, 0.8408, 0.7625], ["O", 0.2625, 0.5133, 0.1156], ["O", 0.5127, 0.0016, 0.6007], ["O", 0.1177, 0.3028, 0.9787], ["O", 0.4534, 0.9469, 0.9239], ["O", 0.7828, 0.5217, 0.4319], ["Ge", 0.1879, 0.0754, 0.7567], ["Hf", 0.442, 0.59, 0.6172], ["Hf", 0.4991, 0.319, 0.3404], ["O", 0.0395, 0.0941, 0.0945], ["O", 0.7733, 0.7164, 0.2944], ["O", 0.8313, 0.8627, 0.0764], ["O", 0.6488, 0.3968, 0.7504], ["O", 0.4316, 0.6098, 0.7926], ["O", 0.1813, 0.2837, 0.2412], ["O", 0.2994, 0.6874, 0.2942], ["O", 0.7099, 0.0287, 0.5075], ["O", 0.7567, 0.7625, 0.5353], ["O", 0.3843, 0.448, 0.3284], ["Hf", 0.0158, 0.608, 0.7778], ["Ge", 0.6152, 0.594, 0.0402], ["Ge", 0.705, 0.6585, 0.4309], ["Hf", 0.4857, 0.0449, 0.0566], ["O", 0.861, 0.4891, 0.6938], ["O", 0.4706, 0.9277, 0.1999], ["O", 0.6077, 0.5576, 0.5691], ["O", 0.8926, 0.2645, 0.8115], ["O", 0.2104, 0.2319, 0.7522], ["O", 0.7553, 0.5134, 0.03], ["Hf", 0.6077, 0.159, 0.6007], ["Ge", 0.2665, 0.5311, 0.2695], ["O", 0.3598, 0.4314, 0.5977], ["O", 0.9602, 0.4863, 0.925], ["Ge", 0.1738, 0.3556, 0.8451], ["O", 0.11, 0.453, 0.7463], ["Hf", 0.4587, 0.7621, 0.2732], ["Hf", 0.0018, 0.8781, 0.6501], ["O", 0.8644, 0.6826, 0.8505], ["O", 0.9584, 0.9958, 0.494], ["O", 0.301, 0.0706, 0.1297], ["O", 0.8496, 0.0273, 0.9258]]}, "structure_after_r2scan": {"lattice_angstrom": [[11.065, -0.005, -0.042], [-0.005, 11.262, -0.078], [-0.042, -0.078, 11.14]], "sites_fractional": [["Ge", 0.1252, 0.2167, 0.3716], ["Ge", 0.1622, 0.0167, 0.057], ["O", 0.3056, 0.6953, 0.5477], ["O", 0.1479, 0.8747, 0.5247], ["Hf", 0.7858, 0.8376, 0.8859], ["O", 0.9543, 0.4389, 0.1703], ["O", 0.6922, 0.2803, 0.94], ["Hf", 0.6639, 0.2355, 0.1281], ["O", 0.6349, 0.8692, 0.7911], ["O", 0.6275, 0.7241, 0.9519], ["Ge", 0.9174, 0.5363, 0.0606], ["O", 0.386, 0.9009, 0.4092], ["O", 0.5705, 0.3094, 0.5075], ["Hf", 0.5066, 0.3247, 0.8647], ["Hf", 0.0279, 0.2836, 0.1342], ["Hf", 0.665, 0.8751, 0.6084], ["O", 0.1713, 0.6207, 0.882], ["O", 0.1239, 0.866, 0.0661], ["O", 0.4918, 0.2162, 0.006], ["O", 0.2012, 0.0082, 0.9014], ["Ge", 0.0688, 0.9447, 0.3901], ["O", 0.5144, 0.4911, 0.9897], ["O", 0.7791, 0.2521, 0.5395], ["O", 0.5006, 0.7738, 0.6436], ["O", 0.7519, 0.1234, 0.2692], ["O", 0.1528, 0.2567, 0.5159], ["O", 0.1772, 0.0575, 0.3522], ["O", 0.0014, 0.6624, 0.0733], ["Ge", 0.79, 0.1592, 0.8638], ["O", 0.0529, 0.7936, 0.7895], ["Hf", 0.7169, 0.4343, 0.5696], ["Hf", 0.7986, 0.416, 0.8447], ["O", 0.9543, 0.9642, 0.2605], ["Hf", 0.4806, 0.788, 0.8389], ["Hf", 0.9625, 0.7909, 0.1851], ["O", 0.3558, 0.7352, 0.9803], ["O", 0.0897, 0.798, 0.326], ["O", 0.0333, 0.0224, 0.7153], ["O", 0.0313, 0.6715, 0.5956], ["Hf", 0.3143, 0.2527, 0.6007], ["Hf", 0.8351, 0.1274, 0.4271], ["O", 0.4617, 0.2247, 0.7195], ["O", 0.5744, 0.6587, 0.1839], ["O", 0.1513, 0.5456, 0.3574], ["Hf", 0.3565, 0.8871, 0.5923], ["O", 0.8257, 0.9051, 0.7166], ["O", 0.4939, 0.1611, 0.2379], ["O", 0.6259, 0.3615, 0.2422], ["O", 0.8498, 0.2251, 0.0937], ["O", 0.3232, 0.3909, 0.8753], ["Hf", 0.1494, 0.6868, 0.4645], ["O", 0.9727, 0.2123, 0.3305], ["Hf", 0.3309, 0.5592, 0.9581], ["Hf", 0.3685, 0.0463, 0.3102], ["O", 0.3824, 0.1787, 0.4419], ["O", 0.6623, 0.0561, 0.072], ["Hf", 0.1964, 0.7984, 0.9012], ["O", 0.2829, 0.0511, 0.6448], ["O", 0.6844, 0.1211, 0.756], ["Hf", 0.8491, 0.0416, 0.1246], ["O", 0.6226, 0.7658, 0.4192], ["O", 0.3064, 0.8349, 0.7634], ["O", 0.2674, 0.5177, 0.1167], ["O", 0.5114, 0.9942, 0.6041], ["O", 0.1113, 0.3101, 0.9816], ["O", 0.4535, 0.9452, 0.9224], ["O", 0.7834, 0.5378, 0.4425], ["Ge", 0.1727, 0.0684, 0.7555], ["Hf", 0.4251, 0.5805, 0.6243], ["Hf", 0.4933, 0.3121, 0.3469], ["O", 0.0364, 0.0996, 0.0892], ["O", 0.8416, 0.7137, 0.2829], ["O", 0.8419, 0.8636, 0.0694], ["O", 0.6369, 0.3982, 0.7519], ["O", 0.4307, 0.6068, 0.799], ["O", 0.1799, 0.2798, 0.2422], ["O", 0.3388, 0.6834, 0.2985], ["O", 0.7086, 0.0269, 0.5129], ["O", 0.8196, 0.7823, 0.5346], ["O", 0.3823, 0.442, 0.3355], ["Hf", 0.0076, 0.6024, 0.7691], ["Ge", 0.6163, 0.6009, 0.046], ["Ge", 0.7667, 0.6878, 0.4169], ["Hf", 0.4818, 0.0423, 0.0568], ["O", 0.8491, 0.4897, 0.6923], ["O", 0.4773, 0.9263, 0.2033], ["O", 0.5823, 0.5491, 0.5625], ["O", 0.8886, 0.2668, 0.8142], ["O", 0.1999, 0.2238, 0.7581], ["O", 0.756, 0.5215, 0.0281], ["Hf", 0.6041, 0.1542, 0.6068], ["Ge", 0.281, 0.5387, 0.2694], ["O", 0.3466, 0.4223, 0.6082], ["O", 0.9541, 0.4861, 0.9162], ["Ge", 0.1648, 0.3536, 0.8442], ["O", 0.1022, 0.4461, 0.741], ["Hf", 0.4897, 0.7742, 0.2914], ["Hf", 0.9788, 0.8664, 0.638], ["O", 0.8569, 0.6871, 0.84], ["O", 0.9567, 0.9986, 0.4887], ["O", 0.296, 0.0546, 0.1319], ["O", 0.8455, 0.0321, 0.9297]]}, "run_times": ["r²SCAN and HSE06 on the channel's crystal in our DFT code (4 atoms): 11 s on 16 vCPUs (Intel Xeon).", "melt, quench and vibrations of the glass with PET-MAD, 6 runs (102 atoms): 838 to 933 s each on 4 vCPUs (Intel Xeon).", "r²SCAN relaxation of the glass in our DFT code, 6 runs (102 atoms): 213 to 309 s each on 16 vCPUs (AMD EPYC).", "levels of the glass in our DFT code, once with HSE06 and twice with dielectric-dependent PBE0, 6 runs (102 atoms): 456 to 827 s each on 16 vCPUs (AMD EPYC, Intel Xeon).", "melt and quench of the insulator on the channel with PET-MAD, 10 runs (288 atoms): 649 to 4,787 s each on 16 vCPUs (AMD EPYC, Intel Xeon).", "r²SCAN relaxation of the stack in our DFT code, 10 runs (378 atoms): 371 to 829 s each on 16 vCPUs (AMD EPYC, Intel Xeon)."]}